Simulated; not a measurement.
{"film": "amorphous In₂O₃", "defect": "an oxygen vacancy", "method": "Plane-wave PAW DFT in VASP 6.6.1, with the potentials In_d, Ga_d_GW, Zn, O and H, at 450 eV, in a periodic amorphous cell of about 72 metal atoms, made self-consistent at the one k-point (¼, ¼, ¼). Each run begins with a rough one in PBEsol, which in a charged cell gives a BRMIX warning, as it starts from neutral atoms. Every run is a single point at a structure that r²SCAN relaxed in our DFT code, in a cell that a learned potential had quenched. A defect's structure is a minimum from a search about one site. It needn't be the lowest there, nor its charge the stable one. The cell has one defect for about 100 O, and a uniform background cancels any charge. Its O are matched to the perfect film's by the least movement, which also names any vacant site, and a distance from the defect is from the nearest of that site and its H. r²SCAN and LAK are meta-GGAs, and HSE06 is a screened hybrid. A shift is a core electron's binding energy, as XPS sees it, less its element's mean in the perfect cell. An initial-state shift has no hole, and is that of the depth of r²SCAN's 1s level, for the metals too. A shift with the hole comes from the cost in total energy of taking an electron from one atom's O 1s, In 3d, Ga 2p or Zn 2p shell and out of the cell, while the valence electrons relax, without spin, and the atoms and the other core electrons are held. That cost less the 1s level's depth is set against its mean over eight O, or two atoms of that metal, drawn at random from the perfect cell, and the difference is added to the initial-state shift. A defect's cell is aligned with the perfect one on the levels of the half of the atoms that lie furthest from the defect. The atoms described are any hydroxyl's O, the nearest metal to any H on metal and, where electrons are trapped, the nearby metal or pair of metals whose spheres gain most s electrons in r²SCAN. Beside an H, those must also match the metals that hold the electrons in our DFT code. If that leaves no O or no metal, the most changed one is added, which is that within 4 Å whose 1s level the defect moves most, up or down. In, Ga and Zn count as bonded to O within 2.65, 2.35 and 2.5 Å, and to H within 2.45, 2.2 and 2.25, and H to O within 1.3.", "film's_making": "The film is modelled by 7 cubic, periodic and stoichiometric cells of 180 atoms, with no surface and no hydrogen of their own. A learned potential cooled each from a melt, at 30 K/ps from 1,900 to 700 K, at no pressure. Most compositions were cooled more slowly, but those like this one then tend to crystallise. 5 more of this film's cells were dropped for beginning to crystallise. r²SCAN relaxed the cells to zero pressure, though a cube keeps a shear stress of about 1 GPa, and aged them: it put a vacancy (neutral, and +2) or a proton at each O, or a hydride beside each metal atom, relaxed, undid that and relaxed again, and kept any form that was over 0.04 eV lower with no O–O or metal–metal bond. A wider search can still find lower ones. A sputtered or ALD film isn't made so, and its structure may differ.", "known_errors": "An initial-state shift can have the wrong sign beside a defect: in our first 450 or so defects, r²SCAN's hole added 0.4 to 1.0 eV at a hydroxyl, and took 0.3 to 1.0 eV from a metal with trapped electrons, 0.2 ± 0.1 from a hydride's metal and 0.1 ± 0.2 from an O beside a vacancy. Beside a charged defect that was alone, with no free carriers, the shifts would be roughly 0.2 eV higher for each positive charge and lower for each negative one, which can be 100% of them, and that isn't added. The few drawn atoms leave the zero of the shifts with a hole unsure by about 0.04 eV, or 8% of a shift of 0.5 eV. In five defects' cells, a cutoff of 600 eV or four k-points moved r²SCAN's shifts by at most 0.01 eV, or 2% of their mean size. Between gases, such shifts were within about 5% of those of PySCF with all electrons, though each metal had only two or three gases. No larger cell was tried, and no second code has repeated a film.", "lab_check": "Against hydroxyls' measured O 1s shifts in eight crystalline hydroxides and oxyhydroxides, r²SCAN's were 14% (0.16 eV) off on average, mostly too small, which passes our bar of 25%. LAK's and HSE06's were 12% off. In amorphous InGaZnO₄, ZnGa₂O₄ and ZnAl₂O₄, seven separations of O 1s from a metal's line, less the same in that metal's own oxide, were 92% (0.23 eV) off in r²SCAN, which misses that bar, though the sources themselves scatter by 0.1 to 0.3 eV. The shifts of metal–metal bonds in GaSe and InSe had the right sign and were 33% too small, but are too few for a test. No shift at a vacancy or a hydride was checked.", "series": "XPS shifts: oxygen vacancies in amorphous In₂O₃", "cell": {"name": "cell 5, site 153", "atoms_with_no_defect": "In72 O108", "side_Å": 13.43, "film's_density_g/cm³": 6.77}, "charge": "+2", "metals_about_the_vacant_site_in_the_perfect_film": "In4", "atoms_within_4_Å_of_the_defect_or_described_below,_by_their_numbers_in_this_cell,_xyz_in_Å": "the vacant site: 0.00 0.00 0.00; O 88: -0.75 -1.31 -0.10; In 43: -0.29 -1.08 2.08; In 63: -2.34 -0.04 -0.38; In 20: 1.46 1.75 0.81; O 178: 0.60 2.24 -1.00; In 3: 0.06 -1.42 -2.09; O 141: -1.94 0.35 1.82; O 82: 1.86 -0.15 -1.95; O 132: 1.03 0.51 2.51; O 98: 1.54 -2.14 1.46; In 21: 2.76 -1.36 -0.13; O 106: -1.78 -0.34 -2.65; O 104: 3.22 0.49 0.80; O 177: -0.18 3.05 1.40; O 116: 1.49 -2.81 -1.21; In 40: 2.05 1.97 -2.47; In 71: -0.80 3.69 -0.51; O 81: -3.47 1.53 -1.12", "atoms": [{"line": "O 1s of atom 178", "is": "the most changed O within 4 Å", "neighbours_(and_how_many_O_each_metal_has)": "In at 2.06 Å (5 O), In at 2.08 Å (5 O), In at 2.08 Å (5 O)", "from_the_defect_Å": 2.52, "in_the_perfect_film": "In at 2.03 Å (5 O), In at 2.05 Å (5 O), In at 2.09 Å (6 O)", "moved_from_there_Å": 0.67, "initial-state_shift_in_r²SCAN_eV": 0.12, "of_which_the_change_from_the_perfect_film_eV": 0.65, "shift_with_the_hole_eV": {"r²SCAN": 0.22, "LAK": 0.24, "HSE06": 0.24}}, {"line": "In 3d of atom 20", "is": "the most changed metal within 4 Å", "neighbours": "O at 2.06, 2.10, 2.15, 2.17 and 2.18 Å; nearest metal In at 2.93 Å", "from_the_defect_Å": 2.42, "in_the_perfect_film": "O at 2.09, 2.17, 2.17, 2.21, 2.22 and 2.23 Å; nearest metal In at 3.00 Å", "moved_from_there_Å": 0.25, "initial-state_shift_in_r²SCAN_eV": 0.04, "of_which_the_change_from_the_perfect_film_eV": 0.53, "shift_with_the_hole_eV": {"r²SCAN": 0.06, "LAK": 0.03, "HSE06": 0.07}}], "other_atoms_within_4_Å": {"columns": "the atom (and its neighbours), its distance from the defect in Å, its initial-state shift in r²SCAN, and the change in that from the perfect film, in eV", "rows": ["O 88 (In3, was In4) 1.52 0.19 0.57", "In 43 (6 O) 2.37 -0.03 0.09", "In 63 (5 O, was 6 O) 2.37 0.65 0.28", "In 3 (6 O) 2.53 0.23 0.11", "O 141 (In4) 2.68 0.23 0.22", "O 82 (In4) 2.70 0.21 0.23", "O 132 (In4) 2.76 -0.41 0.27", "O 98 (In4) 3.01 0.11 -0.03", "In 21 (6 O) 3.08 -0.06 0.05", "O 106 (In4) 3.20 0.11 0.30", "O 104 (In4) 3.35 0.06 0.12", "O 177 (In4) 3.36 0.00 0.01", "O 116 (In4) 3.40 0.41 0.08", "In 40 (5 O) 3.76 -0.07 0.37", "In 71 (5 O) 3.81 -0.25 0.17", "O 81 (In3) 3.95 0.41 0.28"]}, "initial-state_shifts_in_r²SCAN_of_the_cell's_107_O": {"mean_change_from_the_perfect_film_of_the_11_within_4_Å_eV": 0.25, "greatest_eV": {"here": 0.74, "at_the_same_sites_in_the_perfect_film": 0.71}, "number_over_+0.8_eV": {"here": 0, "at_the_same_sites_in_the_perfect_film": 0}}, "rough_addition_to_the_shifts_beside_the_defect_if_it_were_alone,_with_no_background_or_free_carriers,_as_a_point_charge_in_the_film's_calculated_static_permittivity_eV": 0.31, "mean_seconds_for_one_hole_on_16_vCPUs,_with_the_last_two_starting_from_r²SCAN's_orbitals": {"the start in PBEsol": 286, "r²SCAN": 402, "LAK": 626, "HSE06": 2612}, "run_times": ["r²SCAN ground state, with core levels and field gradients, in VASP, 2 runs (179 to 180 atoms): 880 to 911 s each on 16 vCPUs (AMD EPYC, Intel Xeon).", "single points with a core hole in r²SCAN, then LAK, then HSE06, in VASP, 2 runs (179 atoms): 3,318 to 4,534 s each on 16 vCPUs (AMD EPYC).", "LAK ground state, with core levels and field gradients, in VASP (179 atoms): 814 s on 16 vCPUs (AMD EPYC).", "HSE06 ground state, with core levels and field gradients, in VASP (179 atoms): 2,670 s on 16 vCPUs (AMD EPYC)."]}